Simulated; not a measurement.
{"formula": "Ag2Se", "space_group": "Cmcm", "property": "plasma frequency and Fermi velocity", "method": {"name": "r²SCAN", "program": "The DFT code and BoltzTraP2 26.3.1", "known_error": "In our tests on 28 metals, its plasma frequencies missed the measured ones by 13% in the median and were mostly too high, most of all in the magnets Fe and FeSn, at 1.7 and 2.6 times the measured."}, "notes": ["BoltzTraP2 interpolated the bands from 302 irreducible k-points. The sums over the Fermi surface are at 300 K, without spin–orbit coupling. The plasma frequency is Drude's, unscreened. All electrons are taken to have one mean free path λ, which isn't calculated. Correlations that make electrons heavier are left out.", "The remaining notes are on the crystal's structure and ground state.", "r²SCAN puts Cu's and Ag's filled d levels too high, so such a compound's gap is typically 0.6 to 1.1 eV too narrow, and can close."], "values": {"plasma_frequency_eV": 1.71, "rms_fermi_velocity_1e5_m_per_s": 4.43, "resistivity_times_mean_free_path_1e-16_ohm_m2": 89.8, "lowest_plasma_frequency_eV": 1.0, "highest_plasma_frequency_eV": 2.24, "resistivity_times_mean_free_path_along_best_axis_1e-16_ohm_m2": 54.2, "resistivity_times_mean_free_path_along_worst_axis_1e-16_ohm_m2": 314}, "structure": {"cell": {"a": 3.977, "b": 13.647, "c": 4.254}, "sites": [["Ag", "4c", 0, 0.0747, 0.25], ["Ag", "4c", 0, 0.7417, 0.25], ["Se", "4c", 0, 0.3913, 0.25]], "relaxed_in": "r²SCAN", "starting_structure": "a calculated one from the Materials Cloud three-dimensional crystals database, as copied in the data set Massive Atomic Diversity"}, "ground_state": {"method": "r²SCAN", "program": "dft", "energy_above_hull_meV_per_atom": 51, "magnetic_order": "none"}, "notes_on_the_results": {"notes": ["The plasma frequency is 2.24 eV along c, 1.67 along a and 1.00 along b, with a root mean square of 1.71.", "The resistivity times λ is 54.2 × 10⁻¹⁶ Ω m² along c, 84.9 along a and 314 along b, with a harmonic mean of 89.8.", "The remaining notes are on the crystal's structure and ground state.", "The crystal lies 51 meV per atom above another structure of this formula, a measured one (COD 2230972) in space group P2_12_12_1."]}, "run_times": {"this_property": ["r²SCAN single point with band energies (6 atoms, 400 k-points, bands at 132 k-points): 16 s on 4 vCPUs (AMD EPYC).", "r²SCAN single point with band energies, 2 runs (6 atoms, 400 k-points): 8 s (bands at 302 k-points) and 11 s (bands at 320 k-points) on 16 vCPUs (AMD EPYC).", "BoltzTraP2, band interpolation and Boltzmann transport, 2 runs (6 atoms, 3 bands): 4 s (132 irreducible k-points) and 4 s (302 irreducible k-points) on 4 vCPUs (Intel Xeon).", "Together these used 6.7 vCPU-minutes."]}}